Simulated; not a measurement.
{"formula": "CaMgInGa", "space_group": "F-43m", "property": "relaxed structure and formation energy", "method": {"name": "r²SCAN", "program": "dft", "known_error": "On alloys and other crystals with few anions or none in our tests, it missed measured formation enthalpies by 0.05 eV per atom and volumes by 1.5% on average. Its competing phases and elements may have used any of our builds. Put on one zero, their energies agreed within 0.13 meV per atom in nine of ten, but about one magnetic run in fifty ended in another state."}, "notes": ["A learned potential took the relaxation's first steps, and DFT finished it. No distortion of lower symmetry was looked for, except any that an order of spins or orbitals brings, so the crystal may be unstable against one.", "The hull is built from a list of measured and predicted phases of these elements, in the same method. Most of those were relaxed by a learned potential and then loosely by DFT, which in a few left the potential's cell as it was.", "The states at the Fermi level are averaged over about 0.1 eV.", "Our list of phases has no other structure of this formula, so none was compared."], "structure": {"cell": {"a": 7.192}, "sites": [["Ca", "4a", 0, 0, 0], ["Mg", "4b", 0.5, 0.5, 0.5], ["In", "4c", 0.25, 0.25, 0.25], ["Ga", "4d", 0.75, 0.75, 0.75]], "relaxed_in": "r²SCAN", "before_relaxation": {"source": "a calculated one from the Alexandria database", "space_group": "F-43m", "cell": {"a": 7.244}, "sites": [["Ca", "4a", 0, 0, 0], ["Mg", "4b", 0.5, 0.5, 0.5], ["In", "4c", 0.25, 0.25, 0.25], ["Ga", "4d", 0.75, 0.75, 0.75]]}}, "values": {"formation_energy_eV_per_atom": -0.337, "energy_above_hull_meV_per_atom": 112, "cohesive_energy_eV_per_atom": 2.6, "band_gap_eV": 0.0, "states_at_fermi_level_per_eV_per_atom": 0.22, "unenhanced_sommerfeld_coefficient_mJ_per_K2_per_mol_of_atoms": 0.51, "density_g_per_cm3": 4.44, "volume_Å3_per_atom": 23.25, "magnetic_order": "none", "dimensions_of_bonding": 3, "is_polar": false, "nearest_neighbours_Å": {"Ca–Ga": 3.11, "Ca–In": 3.11, "Mg–In": 3.11}, "neighbours": {"Ca": "4 In at 3.11 Å, 4 Ga at 3.11 Å and 6 Mg at 3.60 Å", "Mg": "4 In at 3.11 Å, 4 Ga at 3.11 Å and 6 Ca at 3.60 Å", "In": "4 Mg at 3.11 Å and 4 Ca at 3.11 Å", "Ga": "4 Ca at 3.11 Å and 4 Mg at 3.11 Å"}, "shortest_distances_of_other_pairs_Å": {"In–Ga": 3.6}, "lowest_mixture_of_other_formulas": [{"formula": "CaMg2Ga2", "space_group": "I4/mmm", "share_of_atoms": 0.625, "formation_energy_eV_per_atom": -0.363, "structure_is_from": "Alexandria"}, {"formula": "CaIn2", "space_group": "P6_3/mmc", "share_of_atoms": 0.375, "formation_energy_eV_per_atom": -0.594, "structure_is_from": "the Materials Project"}], "energy_above_that_mixture_meV_per_atom": 112}, "notes_on_the_results": {"notes": ["The formation energy is relative to fcc Ca, hcp Mg, tetragonal In and α-Ga.", "No moments survive from a start with parallel spins.", "It has no gap, as the valence and conduction bands overlap, by at least 0.32 eV."]}, "run_times": {"relaxation_and_ground_state": ["The learned potential PET-MAD, first guess at the structure, which DFT may not use (4 atoms): 10 s on 4 vCPUs (AMD EPYC).", "r²SCAN single point, 4 runs (4 atoms): from 5 s (5×5×5 k-mesh, light settings) to 6 s (5×5×5 k-mesh, spin-polarised, light settings) on 4 vCPUs (AMD EPYC), summing to 23 s.", "r²SCAN relaxation (4 atoms, 6×6×6 k-mesh, 4 steps): 7 s on 4 vCPUs (AMD EPYC).", "r²SCAN single point with band energies, 4 runs (4 atoms, 6×6×6 k-mesh): from 6 s (bands at 26 k-points) to 12 s (bands at 258 k-points) on 4 vCPUs (AMD EPYC), summing to 33 s.", "Together these used 4.9 vCPU-minutes."]}}